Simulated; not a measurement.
{"title": "The residual resistivity of LuSi (CrB type) with Lu on sites of Si, 6.2 for each 100 of all its sites, which is 12% of its Si sites", "composition, at.%": {"Lu": 56.2, "Si": 43.8}, "the perfect crystal": "LuSi (CrB type), Cmcm (63)", "series": ["The residual resistivity of LuSi (CrB type) with Lu on sites of Si", "The residual resistivity of LuSi (CrB type) with defects, about 6 for each 100 of all the crystal's sites", "The residual resistivity of silicides with the other element on sites of Si, about 6 for each 100 of all the crystal's sites"], "method": "The Kubo–Greenwood formula, summed by our own script on the levels and velocities of plane-wave PAW DFT in VASP 6.6.1, in r²SCAN, PBEsol and LDA, all on structures that PBEsol relaxed at 400 eV on 2×2×2 k-points. Each method has one self-consistent run on each cell, on 8 other inequivalent k-points, at 400 eV, with a Gaussian smearing of 0.1 eV and the PBE PAW datasets Si and Lu_3. The runs have no spin, and no moments were tried. A periodic cell conducts perfectly by itself, so each one's conductivity, as a mean over directions, was summed with an added scattering rate η of 0.1 to 0.5 eV (a Lorentzian's half width), and fitted to 1/(ρ + aη) + cη. The result is the cells' mean ρ, and the extrapolation is our own. The atoms are at rest, so it leaves out phonons, as well as grain boundaries, surfaces, spin–orbit coupling and localisation beyond the cell.", "structures found by": "Three supercells of different shapes each had 96 Lu and 96 Si sites. In each, 12 random Si atoms were replaced by Lu. Each cell was shaken and relaxed on the learned potential PET-MAD, and PBEsol then relaxed its atoms and its cell. The disorder is frozen in, and wasn't annealed. We didn't calculate whether the crystal would hold so much, or would hold it in this form, so a real film may instead have other defects, clusters or a second phase.", "our tests": "We compared about 680 of our results with about 3 defects for each 100 sites, in PBEsol, with the dilute limit by another method and program, which they needn't match exactly. In hosts with ample carriers, about 530 defects with no spin gave a median of 0.99 times that limit, with four fifths between 0.78 and 1.22 times, and all between 0.3 and 2.5. Another 70 weak scatterers, whose limit is under 5 µΩ·cm, gave 0.8 to 2.3 times, and 34 that were run with spin 0.2 to 1.9. In semimetals and other hosts with few carriers, 46 gave 0.1 to 3.3 times. That leaves out the cases that we call unresolved and ten whose guests lay in another place, and no larger amount was compared. The functionals share these errors, so their spread is no bound on them.", "lab check": "This method narrowly passed its lab check on crystals. r²SCAN (or PBEsol, for three with moments) was off by a factor of 1.32 on average, where our limit for passing is 1.35, against the measured residual resistivities of 21 crystals with 2 to 26% of vacancies or solutes. It gave 0.6 to 1.3 times the measured value, but 3.5 times for one nitride whose perfect crystal is unstable. It put in the right order all ten pairs that differ only in amount, and whose measured values differ by over 20%. None had interstitials or exchanged atoms, and none was of NiAl, TiN, Ru, Mo, Rh or Ir.", "doubts": ["Some of these results are doubtful; see the notes after them."], "results": {"r²SCAN": {"the residual resistivity, in µΩ·cm": 165, "the same from each cell alone, µΩ·cm": [182, 157, 155], "the same from η of 0.2 to 0.6 eV, µΩ·cm": 170, "the same for the perfect crystal, which should give zero, µΩ·cm": 1.0, "states at the Fermi level, per eV and atom": 0.53, "the perfect crystal's states there": 0.41}, "PBEsol": {"the residual resistivity, in µΩ·cm": 159, "the same from each cell alone, µΩ·cm": [172, 150, 155], "the same from η of 0.2 to 0.6 eV, µΩ·cm": 163, "the same for the perfect crystal, which should give zero, µΩ·cm": 1.5, "states at the Fermi level, per eV and atom": 0.59, "the perfect crystal's states there": 0.45}, "LDA": {"the residual resistivity, in µΩ·cm": 161, "the same from each cell alone, µΩ·cm": [174, 151, 157], "the same from η of 0.2 to 0.6 eV, µΩ·cm": 164, "the same for the perfect crystal, which should give zero, µΩ·cm": 1.6, "states at the Fermi level, per eV and atom": 0.61, "the perfect crystal's states there": 0.45}}, "the methods' range, as % of their mean": 4, "the resistivity over the number of defects for each 100 of all the sites, µΩ·cm": {"r²SCAN": 26, "PBEsol": 25, "LDA": 26}, "each element's rough share of the states at the Fermi level within the atoms' spheres, in r²SCAN, %": {"Lu": 90, "Si": 10}, "the relaxed cells, in PBEsol": {"density, g/cm³": 8.9, "the perfect crystal's density, g/cm³": 8.6, "swelling over the perfect crystal with as many sites, % by volume (unsure by 0.5 points or more)": 5.4, "the largest principal strain of any cell against the perfect crystal, at equal volumes, % (unsure by up to 2 points)": 3.2, "rms move of the atoms from their sites, Å": 0.26, "shortest and typical distance from an atom of the first element to the nearest of the second, Å": {"Si–Si": [2.39, 2.47], "Si–Lu": [2.64, 2.81], "Lu–Lu": [2.82, 3.17]}}, "the first cell": {"vectors, Å": [[-14.238, 5.222, 0.057], [-4.023, -10.443, -11.776], [-4.069, -10.321, 11.683]], "atoms, Å": [["Si", -12.16, -5.91, -8.82], ["Si", -16.27, -14.68, 0.91], ["Si", -14.18, -11.31, -0.94], ["Si", -14.16, -9.69, -2.75], ["Si", -14.17, -11.3, 2.79], ["Si", -14.19, -11.24, 6.54], ["Si", -14.1, -9.63, 4.51], ["Si", -12.16, -4.37, -6.94], ["Si", -12.08, -5.95, -0.94], ["Si", -12.12, -4.56, -2.93], ["Si", -12.16, -5.87, 2.92], ["Si", -12.11, -4.29, 1.01], ["Si", -12.26, -4.4, 4.89], ["Si", -16.33, -16.37, -1.06], ["Si", -16.32, -14.77, -2.88], ["Si", -14.5, -9.62, 8.43], ["Si", -10.22, -0.73, 3.02], ["Si", -10.01, 0.91, 1.13], ["Si", -14.28, -11.33, -4.75], ["Si", -12.14, -16.32, 2.82], ["Si", -12.16, -14.7, 0.9], ["Si", -10.14, -11.35, -4.88], ["Si", -10.18, -9.67, -6.78], ["Si", -10.09, -11.28, -1.05], ["Si", -10.1, -9.79, -3.04], ["Si", -10.05, -11.19, 2.85], ["Si", -10.0, -9.58, 0.93], ["Si", -10.12, -11.27, 6.71], ["Si", -10.1, -9.67, 4.83], ["Si", -6.28, -0.79, -1.06], ["Si", -10.2, -9.61, 8.69], ["Si", -8.1, -6.05, -5.01], ["Si", -8.08, -4.44, -6.95], ["Si", -8.06, -4.52, -3.08], ["Si", -8.04, -5.9, 3.02], ["Si", -8.11, -4.38, 1.1], ["Si", -8.21, -5.95, 6.88], ["Si", -8.18, -4.34, 5.01], ["Si", -12.18, -16.31, -0.99], ["Si", -12.21, -14.79, -2.94], ["Si", -10.26, -11.19, -8.67], ["Si", -8.12, -16.32, -0.99], ["Si", -8.09, -14.77, -2.9], ["Si", -8.13, -16.34, 2.81], ["Si", -8.1, -14.74, 0.91], ["Si", -3.97, -6.04, -5.07], ["Si", -8.09, -14.76, 4.72], ["Si", -6.01, -11.26, -4.96], ["Si", -6.08, -9.58, -6.84], ["Si", -6.01, -11.16, -1.1], ["Si", -6.01, -9.66, -3.07], ["Si", -6.06, -11.13, 2.85], ["Si", -6.09, -11.22, 6.76], ["Si", -6.09, -9.61, 4.92], ["Si", -2.17, -0.85, -0.82], ["Si", -4.0, -5.87, -1.16], ["Si", -3.97, -4.43, -3.13], ["Si", -4.07, -5.93, 6.97], ["Si", -4.04, -4.38, 5.1], ["Si", -6.15, -11.15, -8.73], ["Si", -6.15, -9.61, -10.74], ["Si", -18.32, -11.16, -0.92], ["Si", -18.32, -9.59, -2.78], ["Si", -18.31, -11.13, 2.8], ["Si", -18.29, -9.53, 0.93], ["Si", -14.21, -0.82, -5.11], ["Si", -18.3, -9.57, 4.73], ["Si", -16.05, -5.99, -4.85], ["Si", -16.27, -4.35, -6.9], ["Si", -16.26, -5.91, -0.98], ["Si", -16.15, -4.35, -2.98], ["Si", -16.29, -5.92, 2.85], ["Si", -16.37, -4.32, 0.93], ["Si", -16.15, -6.02, 6.76], ["Si", -16.2, -4.39, 4.92], ["Si", -16.4, -5.76, 10.95], ["Si", -16.34, -4.25, 8.95], ["Si", -13.83, -0.84, -1.14], ["Si", -14.56, -0.77, 3.07], ["Si", -14.63, 0.91, 1.22], ["Si", -18.2, -11.18, -4.66], ["Si", -18.0, -9.5, -6.53], ["Si", -16.35, -5.92, -8.86], ["Si", -20.36, -14.61, 1.01], ["Lu", -12.34, -8.79, -8.4], ["Lu", -16.25, -11.79, 0.94], ["Lu", -14.25, -14.14, -0.99], ["Lu", -14.22, -6.76, -2.6], ["Lu", -14.2, -14.1, 2.81], ["Lu", -14.21, -6.35, 0.96], ["Lu", -14.01, -9.34, 0.92], ["Lu", -10.11, -3.83, -5.0], ["Lu", -14.28, -6.69, 4.52], ["Lu", -12.17, -9.27, -4.75], ["Lu", -16.23, -11.83, 4.65], ["Lu", -12.41, -6.31, -5.0], ["Lu", -11.91, -8.9, -1.17], ["Lu", -12.17, -1.77, -3.42], ["Lu", -11.91, -8.83, 2.98], ["Lu", -12.47, -1.42, 1.34], ["Lu", -12.21, -9.2, 6.64], ["Lu", -12.36, -1.51, 4.97], ["Lu", -12.48, -6.24, 6.96], ["Lu", -8.4, 1.51, -1.42], ["Lu", -16.24, -11.89, -2.77], ["Lu", -10.03, -3.9, -0.99], ["Lu", -14.61, -6.68, 9.08], ["Lu", -10.69, -0.79, -0.99], ["Lu", -10.17, -3.64, 3.0], ["Lu", -14.21, -6.63, -10.69], ["Lu", -10.28, -3.76, 6.92], ["Lu", -14.33, -6.44, -7.14], ["Lu", -14.64, -9.46, -6.66], ["Lu", -8.18, -8.92, -8.76], ["Lu", -12.07, -11.85, 0.92], ["Lu", -10.14, -14.17, -4.85], ["Lu", -10.07, -6.69, -7.01], ["Lu", -10.14, -14.11, -1.01], ["Lu", -10.09, -6.8, -3.01], ["Lu", -10.12, -14.09, 2.82], ["Lu", -10.14, -6.64, 1.13], ["Lu", -6.05, -3.79, -5.02], ["Lu", -10.12, -6.65, 4.81], ["Lu", -6.07, -3.7, -1.16], ["Lu", -10.13, -6.66, 8.95], ["Lu", -8.1, -8.98, -4.92], ["Lu", -12.12, -11.88, 4.71], ["Lu", -8.18, -9.18, -1.29], ["Lu", -8.19, -1.58, -3.11], ["Lu", -7.83, -6.24, -0.89], ["Lu", -8.15, -8.84, 3.06], ["Lu", -8.23, -1.56, 1.07], ["Lu", -8.24, -8.88, 6.68], ["Lu", -12.26, -11.9, -6.74], ["Lu", -8.33, -8.77, 10.87], ["Lu", -12.19, -11.95, -2.89], ["Lu", -6.08, -3.65, 3.18], ["Lu", -14.22, -16.81, 0.91], ["Lu", -6.71, 0.98, 1.0], ["Lu", -8.11, -19.22, -0.88], ["Lu", -8.03, -11.92, -3.01], ["Lu", -4.11, -8.92, -8.83], ["Lu", -8.05, -11.84, 0.9], ["Lu", -3.98, -8.96, -4.97], ["Lu", -8.05, -11.88, 4.79], ["Lu", -6.0, -14.14, -4.8], ["Lu", -6.07, -6.69, -6.92], ["Lu", -6.08, -14.1, -1.02], ["Lu", -5.93, -6.74, -3.23], ["Lu", -6.08, -14.08, 2.81], ["Lu", -5.77, -6.17, 1.18], ["Lu", -6.09, -9.18, 0.84], ["Lu", -6.02, -14.12, 6.65], ["Lu", -6.08, -6.65, 5.03], ["Lu", -1.69, -3.69, -1.47], ["Lu", -10.17, -16.84, -2.93], ["Lu", -6.2, -9.41, 8.79], ["Lu", -3.94, -8.84, -1.29], ["Lu", -4.12, -1.53, -2.95], ["Lu", -4.01, -9.05, 3.08], ["Lu", -4.32, -1.11, 1.08], ["Lu", -3.46, -6.05, 2.98], ["Lu", -3.45, -3.95, 0.88], ["Lu", -3.96, -8.9, 6.7], ["Lu", -8.12, -11.88, -6.81], ["Lu", -1.83, -3.51, 3.5], ["Lu", -10.16, -17.02, 0.88], ["Lu", -18.32, -14.06, -0.93], ["Lu", -18.2, -6.64, -2.95], ["Lu", -18.29, -14.0, 2.81], ["Lu", -18.29, -6.6, 0.93], ["Lu", -14.2, -3.74, -4.99], ["Lu", -18.27, -6.65, 4.88], ["Lu", -16.27, -8.85, -4.41], ["Lu", -16.24, -1.48, -6.95], ["Lu", -16.31, -8.86, -1.01], ["Lu", -16.13, -1.44, -3.03], ["Lu", -16.33, -8.85, 2.88], ["Lu", -16.04, -1.52, 0.55], ["Lu", -16.02, -8.84, 6.22], ["Lu", -16.13, -1.45, 5.36], ["Lu", -12.39, 1.73, -0.42], ["Lu", -20.34, -11.83, -2.85], ["Lu", -14.11, -3.68, -1.0], ["Lu", -18.32, -6.37, 8.88], ["Lu", -13.42, 0.97, -3.1], ["Lu", -14.29, -3.65, 2.92], ["Lu", -14.42, 3.8, 1.16], ["Lu", -14.3, -3.67, 6.94], ["Lu", -18.17, -6.61, -6.75], ["Lu", -12.42, 1.59, 2.82], ["Lu", -20.36, -11.77, 0.96]]}, "notes_on_the_results": {"doubts": ["In the relaxation up to 8 of a cell's atoms on sites moved by over 0.6 Å, so many of its defects may have changed their form, and the name says only how they began.", "A cell changed its shape by 3%, which a film's surroundings might not allow."]}, "run_times": ["relaxations with the learned potential PET-MAD, and not DFT, 4 runs (192 atoms): 33 to 120 s each on 4 vCPUs (AMD EPYC).", "PBEsol relaxation, in VASP, 6 runs (192 atoms): 1,629 to 10,635 s each on 32 vCPUs (AMD EPYC, Intel Xeon).", "r²SCAN single point with optical matrix elements, in VASP, 6 runs (192 atoms): 2,930 to 6,986 s each on 32 vCPUs (AMD EPYC).", "PBEsol single point with optical matrix elements, in VASP, 6 runs (192 atoms): 2,036 to 3,661 s each on 32 vCPUs (AMD EPYC, Intel Xeon).", "LDA single point with optical matrix elements, in VASP, 6 runs (192 atoms): 2,247 to 5,007 s each on 32 vCPUs (AMD EPYC, Intel Xeon)."]}